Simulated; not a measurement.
{"formula": "Hf4ZnGa11", "space_group": "P4mm", "property": "Bader charges", "method": {"name": "r²SCAN, with Bader's analysis of the density", "program": "our DFT code", "known_error": "In our tests on over 100 crystals, our DFT code's and VASP's mean charges of an element differed by 0.01 e in the median, and by about 0.3 e at most, in perchlorates, where our DFT code's match a calculation with all the electrons."}, "notes": ["Sites are numbered by element in the order of the structure's list, and are given only where an element's atoms differ by 0.05 e or more.", "A Bader charge is not an oxidation state: in a salt it's usually smaller, and in an alloy it also counts how the atoms share the space.", "Our own script averages the atoms' charges, and gives any maximum of the density on a bond between two like atoms of a non-metal or metalloid to those atoms.", "Electrons between the atoms, as in an electride, count as an atom's unless the density has a maximum there.", "The values leave out spin–orbit coupling."], "structure": {"cell": {"a": 3.931, "c": 17.22}, "sites": [["Hf", "1a", 0, 0, 0], ["Hf", "1a", 0, 0, 0.2375], ["Hf", "1b", 0.5, 0.5, 0.5018], ["Hf", "1b", 0.5, 0.5, 0.7364], ["Zn", "1a", 0, 0, 0.741], ["Ga", "1a", 0, 0, 0.499], ["Ga", "1b", 0.5, 0.5, 0.2397], ["Ga", "1b", 0.5, 0.5, 0.9885], ["Ga", "2c", 0.5, 0, 0.1177], ["Ga", "2c", 0.5, 0, 0.3695], ["Ga", "2c", 0.5, 0, 0.6217], ["Ga", "2c", 0.5, 0, 0.8633]], "relaxed_in": "r²SCAN", "starting_structure": "a calculated one from the Materials Project"}, "values": {"mean_charges_e": {"Hf": 1.3, "Zn": -0.33, "Ga": -0.44}, "charges_of_unlike_sites_e": {"Ga1": -0.52, "Ga2": -0.51, "Ga3": -0.49, "Ga4": -0.48, "Ga5": -0.33, "Ga6": -0.5, "Ga7": -0.36}, "mean_basin_volumes_Å3": {"Hf": 14.8, "Zn": 15.2, "Ga": 17.4}}, "ground_state": {"method": "r²SCAN", "program": "our DFT code", "energy_above_hull_meV_per_atom": 13, "magnetic_order": "none"}, "run_times": {"this_property": ["Our DFT code, r²SCAN single point with Bader charges (16 atoms, 324 k-points): 2.0 min on 4 vCPUs (Intel Xeon)."]}}